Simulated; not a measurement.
{"reaction": "[Sn(NMe2)2]2 → 2 Sn(NMe2)2", "what": "Splitting the dimer of bis(dimethylamido)tin, in the gas", "ligands": {"NMe2": "dimethylamido"}, "about": "Each species is calculated as one uncharged molecule in vacuum, in its lowest form found, whatever its form in a real solid, liquid or vapour. Molecules are chosen to fill series, and some have never been made.", "series": ["Splitting the dimer of M(NMe2)2, in the gas", "Splitting the dimer of SnZ2, in the gas"], "method": {"program": "The DFT code, in Gaussian basis sets, with all electrons and scalar relativity (X2C).", "structures": "Shapes, conformers and spins were searched with the learned potential OrbMol-v2. The lowest few of each spin were then relaxed in PBE0-D3(BJ), which also gave the harmonic vibrations. That used x2c-TZVPPall on C and H, and the energies' basis on other atoms.", "energies": "Single points on those structures, each with a search for lower electronic states, in x2c-TZVPPall (quadruple zeta from K on) with added diffuse functions, and with no counterpoise correction. Open shells are unrestricted, and so is a singlet where that lowers it. Each species has the spin that is lowest in ωB97M-V, which is the main method. ωB97M(2) is a double hybrid.", "CCSD(T)": "On restricted Hartree–Fock orbitals, in x2c-TZVPPall, plus MP2's change on going to x2c-QZVPPall with added diffuse functions. Hf to Hg instead have cc-pwCVTZ-PP and cc-pwCVQZ-PP, with core potentials. The valence is correlated, with any shells just under it, and the rest is frozen. It isn't extrapolated to a complete basis.", "thermal_terms": "An ideal gas at 1 bar, of rigid rotors with PBE0-D3(BJ)'s unscaled harmonic vibrations. The entropy of modes under about 100 cm⁻¹ is damped by Grimme's formula. Only one conformer counts, so entropies and free energies of floppy molecules are rough. All the methods share these terms, and the spin–orbit shift.", "charges_and_bond_orders": "Intrinsic charges and spin populations come from the DFT code's own form of intrinsic atomic orbitals, and bond orders are Wiberg–Mayer indices in similar orbitals.", "spin_orbit_coupling": "Its shift is that of self-consistent two-component PBE0, in a triple-zeta basis with spin–orbit core potentials on heavy atoms. A light degenerate radical has its first-order lowering instead, and a free F, Cl or Br atom has its hydride's shift plus that lowering (an atom's from the DFT code's built-in PBE atom)."}, "check_against_measurements": "This reaction counts as unchecked, as the check had too few cases like it. On 20 measured enthalpies of splitting dimers (halides of Li, Na, K, Al, Ga, In, Sn and Fe, and Al2Me6), ωB97M-V is off by a mean of 5 kJ/mol (3.1%), and passes the marks that were set beforehand.", "check_of_the_search": "Of 139 random reactions that were searched again, with 2.5 times the effort and other random starts, 0 of 263 species and 2 of 32 saddles came out over 4 kJ/mol lower. The largest fall in a barrier was 41 kJ/mol (13%). The reaction enthalpies moved by a mean of 0.1 kJ/mol (0.04%). That leaves out 1 whose repeat hadn't ended.", "products_less_reactants": {"enthalpy_at_298_K_kJ_per_mol": {"ωB97M-V": 136.8, "PBE0-D3(BJ)": 124.7, "r²SCAN-D4": 121.4, "ωB97M(2)": 136.0, "CCSD(T)": 140.2}, "agreement": "The 5 values agree on its sign. They span 19 kJ/mol, or 14% of ωB97M-V's.", "its_parts_kJ_per_mol": {"ωB97M-V electronic energy": 142.3, "spin–orbit shift": -0.1, "PBE0-D3(BJ) zero-point energy": -5.2, "heating to 298 K": -0.1}, "PBE0-D3(BJ)_entropy_at_298_K_J_per_mol_K": 207, "ωB97M-V_Gibbs_energy_at_1_bar_kJ_per_mol": {"298 K": 75, "500 K": 33, "700 K": -9}, "D3(BJ)_dispersion's_part_of_PBE0's_value_kJ_per_mol": 36.1}, "ceilings_on_the_rate": {"method": "A rough ceiling, as no path was searched: the equilibrium constant, times the rate at which the two products would rejoin if every collision of hard spheres 5 Å across did so, and at most kT/h. A barrier to rejoining, a change of spin or the need to line up makes the real rate lower, perhaps by powers of ten. It's the forward rate alone, in the high-pressure limit, so a small molecule at a reactor's pressure can be far slower, and a surface far faster. The rates aren't checked against measurements, and an error of 10 kJ/mol changes one 8-fold at 300 °C. The methods share their entropies, whose error can be tenfold too, and isn't in the spread.", "200 °C": {"log10_of_the_rate_per_s": {"ωB97M-V": 5.0, "PBE0-D3(BJ)": 6.4, "r²SCAN-D4": 6.7, "ωB97M(2)": 5.1, "CCSD(T)": 4.7}, "spread_across_methods_in_powers_of_ten": 2.1, "in_ωB97M-V": {"set_by": "the products' parting", "ΔH_kJ_per_mol": 134, "log10_of_the_prefactor_of_exp(−ΔH/RT)_per_s": 19.8}}, "300 °C": {"log10_of_the_rate_per_s": {"ωB97M-V": 7.6, "PBE0-D3(BJ)": 8.7, "r²SCAN-D4": 9.0, "ωB97M(2)": 7.7, "CCSD(T)": 7.3}, "spread_across_methods_in_powers_of_ten": 1.7, "in_ωB97M-V": {"set_by": "the products' parting", "ΔH_kJ_per_mol": 132, "log10_of_the_prefactor_of_exp(−ΔH/RT)_per_s": 19.7}}, "400 °C": {"log10_of_the_rate_per_s": {"ωB97M-V": 9.4, "PBE0-D3(BJ)": 10.4, "r²SCAN-D4": 10.6, "ωB97M(2)": 9.5, "CCSD(T)": 9.2}, "spread_across_methods_in_powers_of_ten": 1.5, "in_ωB97M-V": {"set_by": "the products' parting", "ΔH_kJ_per_mol": 131, "log10_of_the_prefactor_of_exp(−ΔH/RT)_per_s": 19.6}}}, "species": [{"species": "[Sn(NMe2)2]2", "name": "bis(dimethylamido)tin dimer", "formula": "C8H24N4Sn2", "spin": "singlet", "starts_relaxed": {"by the learned potential": 64, "by DFT, until clearly higher": 2}, "in_PBE0-D3(BJ)": {"bonds_to_the_centre": [{"ligand": "NMe2", "count": 2, "binds": "bridging", "distances_Å": {"Sn–N": [2.249, 2.286]}, "sum_of_those_bonds'_orders": 1.1, "ligand's_intrinsic_charge_e": -0.26}, {"ligand": "NMe2", "count": 1, "distances_Å": {"Sn–N": 2.099}, "bond_order": 0.76, "relaxed_force_constant_N_per_m": 190, "ligand's_intrinsic_charge_e": -0.43}, {"ligand": "NMe2", "count": 1, "distances_Å": {"Sn–N": 2.055}, "bond_order": 0.9, "relaxed_force_constant_N_per_m": 255, "ligand's_intrinsic_charge_e": -0.39}], "angles_degrees": {"N–Sn–N": [81, 94, 95]}, "distance_between_the_centres_Å": 3.414, "bond_order_between_the_centres": 0.03, "centre's_charge_e": {"intrinsic": 0.68, "Bader": 1.15}, "dipole_moment_D": 0.25, "highest_filled_level_eV": -5.27, "orbital_gap_eV": 4.36, "zero_point_energy_kJ_per_mol": 860.7, "entropy_at_298_K_J_per_mol_K": 635, "strongest_harmonic_infrared_bands_[cm⁻¹,km/mol]": [[445, 201], [2933, 322], [2955, 212], [2991, 202], [2997, 229]], "atoms_Å": "Sn 0.000 0.000 0.000; C 2.332 0.979 -1.965; N 1.638 -0.229 -1.524; C 2.616 -1.254 -1.178; H 1.629 1.806 -2.068; H 2.836 0.818 -2.927; H 3.098 1.280 -1.243; H 2.120 -2.154 -0.817; H 3.297 -0.898 -0.395; H 3.228 -1.532 -2.045; C 1.301 2.588 0.820; N 0.156 2.090 0.097; C -1.038 2.770 0.539; H 2.203 2.023 0.572; H 1.501 3.639 0.566; H 1.180 2.545 1.917; H -1.010 3.834 0.263; H -1.932 2.345 0.078; H -1.185 2.732 1.633; Sn 0.328 -0.867 -3.286; C -2.427 -0.846 -1.789; N -1.244 0.003 -1.873; C -1.612 1.296 -2.443; H -2.181 -1.807 -1.339; H -3.209 -0.372 -1.185; H -2.851 -1.040 -2.783; H -0.782 1.998 -2.362; H -1.893 1.198 -3.500; H -2.469 1.731 -1.918; C 0.166 -3.796 -3.865; N 0.108 -2.847 -2.783; C -0.099 -3.499 -1.523; H 0.324 -3.291 -4.823; H -0.763 -4.380 -3.952; H 0.987 -4.518 -3.737; H -1.039 -4.074 -1.506; H -0.143 -2.783 -0.698; H 0.709 -4.212 -1.291"}}, {"species": "Sn(NMe2)2", "name": "bis(dimethylamido)tin", "formula": "C4H12N2Sn", "spin": "singlet", "spins_tried": ["singlet", "triplet"], "starts_relaxed": {"by the learned potential": 38, "by DFT, until clearly higher": 2}, "in_PBE0-D3(BJ)": {"bonds_to_the_centre": [{"ligand": "NMe2", "count": 2, "distances_Å": {"Sn–N": 2.044}, "bond_order": 0.98, "relaxed_force_constant_N_per_m": 270, "ligand's_intrinsic_charge_e": -0.33}], "angles_degrees": {"N–Sn–N": [99]}, "centre's_charge_e": {"intrinsic": 0.67, "Bader": 1.09}, "dipole_moment_D": 0.32, "highest_filled_level_eV": -5.69, "orbital_gap_eV": 4.2, "zero_point_energy_kJ_per_mol": 427.7, "entropy_at_298_K_J_per_mol_K": 421, "strongest_harmonic_infrared_bands_[cm⁻¹,km/mol]": [[984, 211], [1237, 68], [2965, 467], [2970, 68], [2997, 197]], "atoms_Å": "Sn 0.000 0.000 0.000; C 0.663 -2.885 -0.578; N 1.199 -1.654 -0.057; C 2.598 -1.756 0.256; H 1.229 -3.236 -1.453; H -0.379 -2.757 -0.886; H 0.685 -3.694 0.167; H 2.795 -2.432 1.102; H 3.016 -0.780 0.502; H 3.160 -2.150 -0.603; C 0.815 2.510 1.457; N 1.024 1.087 1.395; C 1.882 0.613 2.447; H 0.431 2.823 2.439; H 1.744 3.072 1.280; H 0.094 2.833 0.700; H 1.521 0.959 3.426; H 1.906 -0.476 2.471; H 2.916 0.974 2.343"}}], "notes_on_the_results": {"remarks": ["The dimer is bridged by 2 NMe2."]}, "run_times": ["search over shapes, conformers and spins, with the learned potential OrbMol-v2, 2 runs (19 to 38 atoms): 116 to 505 s each on 4 vCPUs (AMD EPYC).", "PBE0-D3(BJ) relaxations and vibrations, in the DFT code (38 atoms): 1,260 s on 16 vCPUs (AMD EPYC).", "single points in four functionals, with PBE0's charges and bond orders, in the DFT code (38 atoms): 432 s on 16 vCPUs (AMD EPYC).", "PBE0-D3(BJ) relaxations and vibrations, in the DFT code (19 atoms): 229 s on 8 vCPUs (AMD EPYC).", "single points in four functionals, with PBE0's charges and bond orders, in the DFT code (19 atoms): 103 s on 8 vCPUs (AMD EPYC).", "PBE0 single points without and with spin–orbit coupling, in the DFT code (38 atoms): 50 s on 16 vCPUs (AMD EPYC).", "CCSD(T) in a triple-zeta basis, and MP2 in a quadruple-zeta one, in the DFT code (38 atoms): 133 s on one H200.", "PBE0 single points without and with spin–orbit coupling, in the DFT code (19 atoms): 17 s on 8 vCPUs (AMD EPYC).", "CCSD(T) in a triple-zeta basis, and MP2 in a quadruple-zeta one, in the DFT code (19 atoms): 346 s on 16 vCPUs (AMD EPYC)."]}